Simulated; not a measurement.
{"formula": "Sc2MoRh9", "space_group": "P4/mmm", "property": "plasma frequency and Fermi velocity", "method": {"name": "r²SCAN", "program": "The DFT code and BoltzTraP2 26.3.1", "known_error": "In our tests on 28 metals, its plasma frequencies missed the measured ones by 13% in the median and were mostly too high, most of all in the magnets Fe and FeSn, at 1.7 and 2.6 times the measured."}, "notes": ["BoltzTraP2 interpolated the bands from 1836 irreducible k-points. The sums over the Fermi surface are at 300 K, without spin–orbit coupling. The plasma frequency is Drude's, unscreened. All electrons are taken to have one mean free path λ, which isn't calculated. Correlations that make electrons heavier are left out."], "values": {"plasma_frequency_eV": 4.8, "rms_fermi_velocity_1e5_m_per_s": 3.75, "resistivity_times_mean_free_path_1e-16_ohm_m2": 9.17, "lowest_plasma_frequency_eV": 4.25, "highest_plasma_frequency_eV": 5.06, "resistivity_times_mean_free_path_along_best_axis_1e-16_ohm_m2": 8.24, "resistivity_times_mean_free_path_along_worst_axis_1e-16_ohm_m2": 11.8}, "structure": {"cell": {"a": 3.866, "c": 11.674}, "sites": [["Sc", "2g", 0, 0, 0.3334], ["Mo", "1a", 0, 0, 0], ["Rh", "1c", 0.5, 0.5, 0], ["Rh", "2e", 0, 0.5, 0.5], ["Rh", "2h", 0.5, 0.5, 0.3301], ["Rh", "4i", 0, 0.5, 0.1578]], "relaxed_in": "r²SCAN", "starting_structure": "a calculated one from the Alexandria database"}, "ground_state": {"method": "r²SCAN", "program": "dft", "energy_above_hull_meV_per_atom": 15, "magnetic_order": "none"}, "notes_on_the_results": {"notes": ["The plasma frequency is 5.06 eV in the ab plane and 4.25 along c, with a root mean square of 4.80. On their own k-mesh, these sums have 0.91 states per eV and atom at the Fermi level.", "The resistivity times λ is 8.24 × 10⁻¹⁶ Ω m² in the ab plane and 11.8 along c, with a harmonic mean of 9.17."]}, "run_times": {"this_property": ["r²SCAN single point with band energies (12 atoms, 256 k-points, bands at 56 k-points): 21 s on 4 vCPUs (AMD EPYC).", "r²SCAN single point with band energies, 10 runs (12 atoms, 256 k-points): from 9 s (bands at 300 k-points) to 28 s (bands at 767 k-points) on 16 vCPUs (AMD EPYC), summing to 3.5 min.", "BoltzTraP2, band interpolation and Boltzmann transport, 5 runs (12 atoms, 13 bands): from 4 s (56 irreducible k-points) to 23 s (1,836 irreducible k-points) on 4 vCPUs (Intel Xeon), summing to 46 s.", "Together these used 60 vCPU-minutes."]}}